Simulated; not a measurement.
{"what": "the Si 2p and O 1s XPS lines at a defect", "defect": "interstitial H", "place": "3.4 Å into the Si from interface 2, Si(110) under SiO₂", "stack": "SiO₂ on Si(110)", "series": ["XPS lines: interstitial H in a stack of SiO₂ on Si(110), by its depth at interface 2, Si(110) under SiO₂"], "model": "The clean cell has 231 atoms and is 10.9 × 11.5 Å in the plane. It repeats 19 Å of Si and 12 Å of amorphous SiO₂, with no vacuum. In the plane the Si has r²SCAN's lattice constant (a = 5.444 Å). The film is one small, fully bonded network of about 2.3 g/cm³, which stands in for the glass. The channel's atoms with one, two and three bonds to O number 10, 1 and 0 at interface 1, and 10, 0 and 0 at interface 2. The cell is one of 48 networks that were annealed by switching bonds under a model of springs, with six H atoms on chosen sorts of site. The learned potential PET-MAD relaxed the lowest, and r²SCAN chose among eight for a low energy, a clean gap, a small field in the channel and a usual density. The cell was aged until 47 anneals and pushes with PET-MAD proposed nothing that r²SCAN put 0.01 eV lower. r²SCAN then relaxed its atoms and its period. A real interface has many local structures, and this is only one.", "method": "XPS binding energies by ΔSCF in VASP 6.6.1, with plane waves to 420 eV and PAW potentials, in the screened hybrid HSE06, the meta-GGA r²SCAN and the GGA PBEsol, each self-consistent. A binding energy is the total energy with one core electron taken from one atom, less the ground state's, with the atoms held. The valence electrons relax about the hole. The hole is spherical and has no spin, and the other core electrons are frozen, so there are no multiplets, spin–orbit splittings, satellites or widths. The structures were relaxed beforehand in our DFT code's HSE06. The runs have the one k-point (¼, ¼, ¼). The electron leaves the cell, and the hole's periodic images are removed by this study's own solution of Komsa and Pasquarello's model, with the layers' calculated optical permittivities. That leaves a lone hole at its nearest interface, with the thick layer on each side going on for ever, and with any layer of under 8.5 Å between them as it is. No layer has free carriers. The defect has the lowest form that a search found near its site, from starts that were built by rule or proposed by learned potentials. It's named as it was built, and its bonds show what it became. Only a few of the added and near atoms have a hole. Most near ones were picked for a bond to an added atom or for the largest change of their potential in our DFT code, so they aren't typical. Each charge has the spin that a search for lower electronic states found in our DFT code, and keeps it with the hole. Of the charges that stayed at the defect, those given are up to three that HSE06 has lowest as the Fermi level crosses the gap of Si, with the one at its top, and the neutral one of a bare O vacancy. None under −4 was tried, and those over +4 only for some impurities and added protons. The defect's own images are removed by that model too, with static permittivities, and its cell is lined up with the clean stack at the far atoms. The PAW files are H, O and Si_GW. VASP's warning from BRMIX comes once, as a charged cell's run starts from neutral atoms' densities, and is harmless there. Where mixing didn't settle, a run went on by direct minimisation, and any error from FEXCP is that first try's.", "known_errors": "Against measurements, this study's HSE06 values (r²SCAN's at metals) were off on average by 0.32 eV (28.4%) in 55 shifts of atoms at interfaces or defects (with the right sign in 50 of the 51 of 0.3 eV or more), 0.33 eV (12.1%) in 16 shifts between layers (with the right sign in 16 of the 16 of 0.3 eV or more) and 0.42 eV (42% of a typical shift of 1 eV) in 38 lines counted from another element's or from a metal's Fermi level. Our marks are 25% with nine right signs in ten for each of the first two groups, and 0.5 eV for the third. By those, the first misses. Without GeO₂'s values, whose miss led us to change Ge's PAW file, the first group was 0.29 eV (26.6%) off, and the first misses. 49 more measured values have no calculated one. A measured peak's assignment to a bonding is itself often inferred, and some were measured on another shell, as Ga's and Ge's 3d. Of the shifts in the first two groups, Si's 36 were 0.20 eV (10.8%) off; O's 12 were 0.50 eV (32.1%) off. As a test of the frozen core, HSE06's shifts between gas molecules were set against all-electron ΔSCF in PySCF: Si 2p was, on average over 5 shifts, 0.26 eV (12%) too large; O 1s was, on average over 15 shifts, 0.02 eV (1%) off. In r²SCAN, a cell of twice the area moved six shifts in three clean stacks by up to 0.04 eV (4% of a shift of 1 eV), and a 4 × 4 mesh of k-points by up to 0.01. A shift between two layers includes this model's interface dipole. Its error can only be judged from the band offsets, which have the functional's own error too. In our DFT code's HSE06 its barrier for holes from Si into amorphous SiO₂, as a mean over its interfaces, is 0.91 eV (20%) under the median of 4 laboratories' measurements. Over this study's defects the size checks average 0.02, 0.03 and 0.07 eV at charges 0, ±1 and ±2 (about 9, 3 and 6% of the initial-state changes), though far-reaching forms have none. At ±3 and ±4, where few have one, the correction for the defect's images averages 0.4 eV (25%). No higher charge has one, so those are the least sure. ", "notes": ["No value is given where the hole pulls an empty level under the filled ones, and draws electrons into it, which sudden photoemission need not do. That is so in r²SCAN and PBEsol for Si5 in charge +1."], "conventions": "A shift is positive where the binding energy is higher, and counts from a layer's mean line in the clean stack: Si 2p from that of the Si and O 1s from that of the amorphous SiO₂. A mean line is that of the layer's regular inner atoms, with their mean initial state and the mean screening of up to three of them. A shift's initial-state part is that of the core's Kohn–Sham level in the ground state, and its final-state part is the rest, which comes from how the hole is screened. Each binding energy is calculated as a difference from the same line in a gas, and put on an absolute scale by the measured Si 2p at 107.3 eV in SiH₄ (as given in Ozaki, arXiv:1607.05544, 2016) and O 1s at 539.9 eV in H₂O (as given in Huang, J. Chem. Theory Comput., 20, 7990, 2024). A shift uses no measured value. The valence edge of Si is its bulk's, at the layer's middle in the clean stack, in each functional's own bands, and a crystal's includes spin–orbit coupling. Its distance from this cell's last filled level is our DFT code's, with r²SCAN's for PBEsol. A measurement from the Fermi level is higher by that level's height over the edge. An IAO charge is an atom's charge in our DFT code's intrinsic atomic orbitals, in HSE06, without the hole. Atoms keep their numbers in the clean stack. A depth counts from the plane that divides two layers, which an interface's own atoms can lie on either side of. Both interfaces are Si(110) under SiO₂. Added atoms follow the last. A change is an atom's binding energy with the defect, less its own in the clean stack. Places in Å count from the defect's centre, with z across the layers. A size check is what a cell of twice the area, relaxed again, would add to a line's initial-state part, going by the potential at that atom in our DFT code's HSE06. The values don't include it.", "mean_lines_of_the_clean_stack": [{"line": "Si 2p", "layer": "Si", "inner_atoms": 72, "of_which_a_hole_counts_in_the_mean": 1, "shift_eV": "the zero", "Si 2p binding energy from the valence edge of Si, eV": {"HSE06": 99.14, "r²SCAN": 99.28, "PBEsol": 99.59}, "standard_deviation_of_their_initial_state_shifts_in_PBEsol_eV": 0.04, "slope_of_the_layer's_initial_state_shifts_along_z_in_PBEsol_eV_per_nm": 0.02, "part of the line that is screening by the other layers, in the continuum model, eV": 0.02}, {"line": "Si 2p", "layer": "amorphous SiO₂", "inner_atoms": 17, "of_which_a_hole_counts_in_the_mean": 3, "shift_eV": {"HSE06": 3.9, "r²SCAN": 4.02, "PBEsol": 3.65}, "Si 2p binding energy from the valence edge of Si, eV": {"HSE06": 103.04, "r²SCAN": 103.3, "PBEsol": 103.24}, "standard_deviation_of_their_initial_state_shifts_in_PBEsol_eV": 0.13, "slope_of_the_layer's_initial_state_shifts_along_z_in_PBEsol_eV_per_nm": 0.04, "part of the line that is screening by the other layers, in the continuum model, eV": -0.26}, {"line": "O 1s", "layer": "amorphous SiO₂", "inner_atoms": 34, "of_which_a_hole_counts_in_the_mean": 3, "shift_eV": "the zero", "O 1s binding energy from the valence edge of Si, eV": {"HSE06": 532.06, "r²SCAN": 532.38, "PBEsol": 532.55}, "standard_deviation_of_their_initial_state_shifts_in_PBEsol_eV": 0.11, "slope_of_the_layer's_initial_state_shifts_along_z_in_PBEsol_eV_per_nm": 0.04, "part of the line that is screening by the other layers, in the continuum model, eV": -0.22}], "the_same_atoms_in_the_clean_stack": [{"atom": "Si5", "place": "0.7 Å into the Si from interface 2", "bonds_angstrom": {"O231": 1.667, "Si2": 2.347, "Si6": 2.352, "Si16": 2.393}, "iao_charge": 0.52, "Si 2p shift, eV": {"HSE06": 0.85, "r²SCAN": 0.86, "PBEsol": 0.75}, "parts_of_PBEsol's_shift_eV": {"initial_state": 0.39, "final_state": 0.36}}, {"atom": "Si32", "place": "4.5 Å into the Si from interface 2", "bonds_angstrom": {"Si34": 2.355, "Si41": 2.362, "Si26": 2.363, "Si16": 2.404}, "iao_charge": 0.0, "Si 2p shift, eV": {"HSE06": 0.11, "r²SCAN": 0.11, "PBEsol": 0.11}, "parts_of_PBEsol's_shift_eV": {"initial_state": 0.1, "final_state": 0.01}}, {"atom": "O231", "place": "0.9 Å into the amorphous SiO₂ from interface 2", "bonds_angstrom": {"Si145": 1.629, "Si5": 1.667}, "bond_angles_degrees": [127], "iao_charge": -0.9, "O 1s shift, eV": {"HSE06": -1.01, "r²SCAN": -1.02, "PBEsol": -1.03}, "parts_of_PBEsol's_shift_eV": {"initial_state": 0.03, "final_state": -1.06}}], "with_the_defect": [{"charge": "+1", "net_spin_moment_mu_B": 0, "Fermi levels at which our DFT code's HSE06 has it lowest of the charges that stayed at the defect, in eV over the valence edge of Si where that layer comes nearest, in a gap of 1.13 eV": [0.0, 0.89], "place": "1.4 Å into the Si from interface 2", "new_bonds_angstrom": {"Si5–H232": 1.6, "Si16–H232": 1.64}, "broken_bonds_angstrom": {"Si5–Si16": 3.14}, "atoms_with_a_hole": [{"atom": "Si5", "which": "bonded to the added H", "place": "0.4 Å into the Si from interface 2", "bonds_angstrom": {"H232": 1.599, "O231": 1.627, "Si2": 2.33, "Si6": 2.341}, "iao_charge": 0.75, "Si 2p shift, eV": {"HSE06": 1.88}, "change_eV": {"HSE06": 1.03}, "size_check_eV": 0.04}, {"atom": "Si32", "which": "3.3 Å from the defect's centre", "place": "4.6 Å into the Si from interface 2", "bonds_angstrom": {"Si34": 2.352, "Si26": 2.362, "Si41": 2.365, "Si16": 2.374}, "iao_charge": -0.01, "Si 2p shift, eV": {"HSE06": 0.58, "r²SCAN": 0.56, "PBEsol": 0.5}, "parts_of_PBEsol's_shift_eV": {"initial_state": 0.49, "final_state": 0.01}, "change_eV": {"HSE06": 0.47, "r²SCAN": 0.45, "PBEsol": 0.39}, "parts_of_PBEsol's_change_eV": {"initial_state": 0.39, "final_state": 0.0}, "size_check_eV": 0.03}, {"atom": "O231", "which": "2.5 Å from the defect's centre", "place": "1.1 Å into the amorphous SiO₂ from interface 2", "bonds_angstrom": {"Si5": 1.627, "Si145": 1.64}, "bond_angles_degrees": [125], "iao_charge": -0.89, "O 1s shift, eV": {"HSE06": -0.28, "r²SCAN": -0.34, "PBEsol": -0.43}, "parts_of_PBEsol's_shift_eV": {"initial_state": 0.65, "final_state": -1.08}, "change_eV": {"HSE06": 0.73, "r²SCAN": 0.68, "PBEsol": 0.6}, "parts_of_PBEsol's_change_eV": {"initial_state": 0.62, "final_state": -0.02}, "size_check_eV": 0.04}], "near_atoms_angstrom": {"H232": [0.0, 0.0, 0.0], "Si5": [-1.31, 0.08, -0.91], "Si16": [0.77, 0.14, 1.45], "O231": [-0.71, 0.01, -2.42], "Si13": [2.0, -1.84, 1.19], "Si23": [2.01, 2.11, 1.11], "Si6": [-2.43, -1.94, -0.55], "Si2": [-2.36, 2.12, -0.47], "Si32": [-0.83, 0.12, 3.2], "O216": [2.68, -1.6, -2.21], "Si11": [-0.91, -3.71, -0.54], "Si4": [3.42, -1.76, -0.74], "O221": [2.57, 1.94, -2.24], "Si22": [0.55, -3.72, 1.29], "Si1": [3.44, 2.02, -0.84], "O188": [-0.03, -3.61, -1.91], "Si145": [-1.53, 0.45, -3.77]}, "PBEsol's initial-state changes of the near atoms' lines, with no hole, eV": {"Si5 2p": 0.9, "Si16 2p": 1.04, "O231 1s": 0.62, "Si13 2p": 0.38, "Si23 2p": 0.39, "Si6 2p": 0.5, "Si2 2p": 0.45, "Si32 2p": 0.39, "O216 1s": 0.29, "Si11 2p": 0.34, "Si4 2p": 0.32, "O221 1s": 0.26, "Si22 2p": 0.33, "Si1 2p": 0.31, "O188 1s": 0.26, "Si145 2p": 0.44}}, {"charge": "−1", "net_spin_moment_mu_B": 0, "Fermi levels at which our DFT code's HSE06 has it lowest of the charges that stayed at the defect, in eV over the valence edge of Si where that layer comes nearest, in a gap of 1.13 eV": [0.89, 1.13], "place": "4.5 Å into the Si from interface 2", "new_bonds_angstrom": {"Si32–H232": 1.65}, "atoms_with_a_hole": [{"atom": "Si5", "which": "4.4 Å from the defect's centre", "place": "0.6 Å into the Si from interface 2", "bonds_angstrom": {"O231": 1.673, "Si2": 2.347, "Si6": 2.359, "Si16": 2.372}, "iao_charge": 0.51, "Si 2p shift, eV": {"HSE06": 0.48, "r²SCAN": 0.5, "PBEsol": 0.44}, "parts_of_PBEsol's_shift_eV": {"initial_state": 0.08, "final_state": 0.36}, "change_eV": {"HSE06": -0.37, "r²SCAN": -0.36, "PBEsol": -0.32}, "parts_of_PBEsol's_change_eV": {"initial_state": -0.3, "final_state": -0.02}, "size_check_eV": -0.01}, {"atom": "Si32", "which": "bonded to the added H", "place": "4.5 Å into the Si from interface 2", "bonds_angstrom": {"H232": 1.653, "Si26": 2.344, "Si41": 2.345, "Si16": 2.399, "Si34": 2.534}, "iao_charge": 0.09, "Si 2p shift, eV": {"HSE06": -0.4, "r²SCAN": -0.4, "PBEsol": -0.35}, "parts_of_PBEsol's_shift_eV": {"initial_state": -0.38, "final_state": 0.03}, "change_eV": {"HSE06": -0.52, "r²SCAN": -0.51, "PBEsol": -0.46}, "parts_of_PBEsol's_change_eV": {"initial_state": -0.48, "final_state": 0.02}, "size_check_eV": -0.01}, {"atom": "O231", "which": "5.7 Å from the defect's centre", "place": "1.0 Å into the amorphous SiO₂ from interface 2", "bonds_angstrom": {"Si145": 1.622, "Si5": 1.673}, "bond_angles_degrees": [128], "iao_charge": -0.9, "O 1s shift, eV": {"HSE06": -1.32, "r²SCAN": -1.32, "PBEsol": -1.3}, "parts_of_PBEsol's_shift_eV": {"initial_state": -0.24, "final_state": -1.06}, "change_eV": {"HSE06": -0.31, "r²SCAN": -0.3, "PBEsol": -0.27}, "parts_of_PBEsol's_change_eV": {"initial_state": -0.27, "final_state": 0.0}, "size_check_eV": -0.01}], "near_atoms_angstrom": {"H232": [0.0, 0.0, 0.0], "Si32": [-0.97, 1.34, 0.0], "Si43": [1.48, -0.26, 1.99], "Si13": [1.54, -0.24, -1.97], "Si36": [-1.2, -2.21, 0.1], "Si26": [-2.61, -0.33, 0.13], "Si41": [0.16, 1.67, 2.04], "Si16": [0.17, 1.67, -2.08], "Si25": [2.81, -0.26, 0.05], "Si22": [0.18, -2.18, -1.83], "Si46": [0.14, -2.19, 2.02], "Si34": [-2.42, 3.41, 0.15], "Si37": [1.49, 3.6, 1.98], "Si15": [-4.04, -0.31, -1.69], "Si5": [-1.43, 1.63, -3.83], "Si23": [1.56, 3.58, -2.04], "Si11": [-1.3, -2.17, -3.63], "O231": [-0.96, 1.53, -5.43]}, "PBEsol's initial-state changes of the near atoms' lines, with no hole, eV": {"Si32 2p": -0.48, "Si43 2p": -0.35, "Si13 2p": -0.36, "Si36 2p": -0.37, "Si26 2p": -0.48, "Si41 2p": -0.5, "Si16 2p": -0.5, "Si25 2p": -0.27, "Si22 2p": -0.31, "Si46 2p": -0.28, "Si34 2p": -0.56, "Si37 2p": -0.27, "Si15 2p": -0.27, "Si5 2p": -0.3, "Si23 2p": -0.29, "Si11 2p": -0.27}}], "agreement_of_the_functionals_on_the_changes": {"margin": 0.1, "all methods": {"on_each_atom's_sign": {"agree": 5, "disagree": 0}, "on_each_pair's_order": {"agree": 9, "disagree": 0, "too_close_to_tell": 1}}, "r²SCAN against HSE06": {"on_each_atom's_sign": {"agree": 5, "disagree": 0}, "on_each_pair's_order": {"agree": 9, "disagree": 0, "too_close_to_tell": 1}, "mean_difference": -0.008, "mean_absolute_difference_as_percent_of_the_mean_size": 4.2, "mean_absolute_difference_in_changes_between_atoms_as_percent_of_their_mean_size": 4.5}, "PBEsol against HSE06": {"on_each_atom's_sign": {"agree": 5, "disagree": 0}, "on_each_pair's_order": {"agree": 9, "disagree": 0, "too_close_to_tell": 1}, "mean_difference": -0.012, "mean_absolute_difference_as_percent_of_the_mean_size": 15.0, "mean_absolute_difference_in_changes_between_atoms_as_percent_of_their_mean_size": 15.3}}, "median minutes for one hole on 32 CPUs, with each functional starting from the last one's orbitals": {"PBEsol": 3.0, "r²SCAN": 4.0, "HSE06": 13.1}, "run_times": ["single points of the ground state in VASP, in PBEsol, then r²SCAN, then HSE06, 3 runs (231 to 232 atoms): 1,434 to 1,658 s each on 32 vCPUs (AMD EPYC, Intel Xeon).", "single points with a core hole in VASP, in PBEsol, then r²SCAN, then HSE06, 16 runs (231 to 232 atoms): 803 to 2,760 s each on 32 vCPUs (AMD EPYC, Intel Xeon)."]}